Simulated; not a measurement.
{"formula": "Cs2PaI2Br4", "space_group": "C2/m", "property": "Bader charges", "method": {"name": "r²SCAN+rVV10, with Bader's analysis of the density", "program": "our DFT code", "known_error": "In our tests on over 100 crystals, our DFT code's and VASP's mean charges of an element differed by 0.01 e in the median, and by about 0.3 e at most, in perchlorates, where our DFT code's match a calculation with all the electrons."}, "notes": ["A Bader charge is not an oxidation state: in a salt it's usually smaller, and in an alloy it also counts how the atoms share the space.", "Our own script averages the atoms' charges, and gives any maximum of the density on a bond between two like atoms of a non-metal or metalloid to those atoms.", "The values leave out spin–orbit coupling.", "The remaining notes are on the crystal's structure and ground state.", "Few compounds of Pa have been made, so a missing competing phase is likelier than usual.", "A partly filled 5f shell has several states in r²SCAN, and a calculation can end in one that is up to 0.1 eV per atom above the lowest, with another gap and another ranking of the magnetic orders.", "r²SCAN puts the filled 5f levels of protactinium too high and the empty ones too low, so the real gap may be much wider than r²SCAN's, as it was by 1.5 to 2 eV in our tests of three dioxides.", "With spin–orbit coupling a gap in r²SCAN+rVV10 is usually too narrow, so it needn't be nearer the real one than the gap without.", "r²SCAN+rVV10 can choose the wrong magnetic order, or give one to a crystal that really has none."], "caution": "The crystal's structure or ground state is in some doubt; see the notes after the results.", "structure": {"cell": {"a": 14.179, "b": 7.893, "c": 6.461, "beta": 89.07}, "sites": [["Cs", "4i", 0.3437, 0, 0.747], ["Pa", "2a", 0, 0, 0], ["I", "4i", 0.1805, 0, 0.2486], ["Br", "8j", 0.0776, 0.2549, 0.7519]], "relaxed_in": "r²SCAN+rVV10", "starting_structure": "a calculated one from the Alexandria database"}, "values": {"mean_charges_e": {"Cs": 0.86, "Pa": 2.24, "I": -0.63, "Br": -0.67}, "mean_basin_volumes_Å3": {"Cs": 39.8, "Pa": 21.1, "I": 50.3, "Br": 40.0}}, "ground_state": {"method": "r²SCAN+rVV10", "program": "our DFT code", "energy_above_hull_meV_per_atom": 8, "magnetic_order": "ferromagnetic", "kind_of_order_is_decided_in_this_method": false}, "notes_on_the_results": {"notes": ["The remaining notes are on the crystal's structure and ground state.", "The ground state's moments on protactinium are the spins alone, without the orbital moments that spin–orbit coupling brings. The real moments on protactinium, and their order, may be quite different, or they may vanish.", "The magnetic order is undecided, since the lowest states are too close to rank with confidence.", "The gap depends on the order: in r²SCAN+rVV10 and on the same k-points, another state, with opposed spins and no net moment, has a gap that is 0.07 eV wider."]}, "run_times": {"this_property": ["Our DFT code, r²SCAN+rVV10 single point with Bader charges (9 atoms, 144 k-points, spin-polarised): 44 s on 16 vCPUs (Intel Xeon)."]}}